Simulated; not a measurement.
{"formula": "C4H8Li2O8", "space_group": "P-1", "property": "point defect", "of": {"defect": "Li vacancy", "site_is_one_of": [["Li", "2i", 0.1472, 0.3957, 0.395], ["Li", "2i", 0.1608, 0.0025, 0.7727]]}, "method": {"name": "r²SCAN+rVV10 supercell at one k-point, searched from several starting structures in PBEsol, corrected for its size, and set against HSE06's band edges", "program": "VASP 6.6.1, with our DFT code for the band edges and the permittivity, and pydefect 0.10.1 for the correction"}, "notes": ["Charges from +3 to −1 were calculated, in a supercell of 88 atoms whose images lie 8.5 Å apart. There, at one mean-value k-point, away from Γ, VASP relaxed twelve defect structures with PBEsol, and then, with r²SCAN+rVV10, the best at each charge that the defect held. A relaxation stops, often at its first step in the second functional, once it is predicted to gain under 4 meV more in the first or 8 meV in the second, and that gain is counted. One that runs out of steps may have up to 50 meV left. The size correction (after Kumagai and Oba) uses a static permittivity of 3.9 to 4.7 by axis.", "The remaining notes are on the crystal's structure and ground state.", "The gap in r²SCAN+rVV10 is typically 20 to 30% too narrow, by our tests."], "caution": "Some of these results are doubtful; see the notes after them.", "values": {"stable_charges": null, "transition_levels": null, "formation_energy_with_fermi_level_at_valence_band_top_eV": null, "formation_energy_with_fermi_level_in_mid_gap_eV": null}, "structure": {"cell": {"a": 6.07, "b": 7.18, "c": 8.918, "alpha": 103.93, "beta": 91.16, "gamma": 100.55}, "sites": [["Li", "2i", 0.1472, 0.3957, 0.395], ["Li", "2i", 0.1608, 0.0025, 0.7727], ["H", "2i", 0.0984, 0.2337, 0.1085], ["H", "2i", 0.1371, 0.7062, 0.8523], ["H", "2i", 0.1344, 0.5829, 0.1282], ["H", "2i", 0.2226, 0.1633, 0.5191], ["H", "2i", 0.2565, 0.9187, 0.1267], ["H", "2i", 0.4497, 0.3071, 0.5526], ["H", "2i", 0.4684, 0.4872, 0.1985], ["H", "2i", 0.4582, 0.0728, 0.3495], ["C", "2i", 0.1028, 0.7469, 0.3566], ["C", "2i", 0.2496, 0.6754, 0.2253], ["C", "2i", 0.3807, 0.8447, 0.1669], ["C", "2i", 0.4948, 0.2369, 0.9741], ["O", "2i", 0.0096, 0.1282, 0.6586], ["O", "2i", 0.0128, 0.7554, 0.812], ["O", "2i", 0.1002, 0.6702, 0.4693], ["O", "2i", 0.2851, 0.1837, 0.9679], ["O", "2i", 0.3381, 0.2349, 0.4668], ["O", "2i", 0.3872, 0.5641, 0.2811], ["O", "2i", 0.3858, 0.6446, 0.9132], ["O", "2i", 0.4654, 0.0236, 0.7185]], "relaxed_in": "r²SCAN+rVV10", "starting_structure": "a measured one from the Crystallography Open Database"}, "ground_state": {"method": "r²SCAN+rVV10", "program": "our DFT code", "energy_above_hull_meV_per_atom": 91, "magnetic_order": "none"}, "notes_on_the_results": {"notes": ["The band edges are HSE06's, by our DFT code, 6.4 eV apart. Aligned by the mean electrostatic potential, HSE06's valence-band top lies 0.78 eV below r²SCAN+rVV10's, and its conduction-band bottom 0.55 eV above r²SCAN+rVV10's, whose gap is 5.12 eV with the supercell's settings. Unless it is said below, a deep level stays put while those edges move, so its depth changes by that edge's shift.", "The defect's levels aren't settled, since at a charge of +3 a run didn't finish or didn't settle.", "The study goes on without counting those runs of the defect, so none of the numbers below is settled. That leaves no calculated state at a charge of +3, though one there may be stable. It may lie far lower, so any formation energy below may be far too high, and any charge beyond those that were calculated is a guess. As the Fermi level rises through the gap, the defect's charge goes from +1 to 0, then −1. (+1/0) isn't settled: it comes out 2.01 eV above the valence-band top and 4.43 eV below the conduction-band bottom, but would move towards the trapped hole's level by as much as that one is too deep. The crossing (+1/−1) doesn't depend on that, and lies 2.12 eV above the valence-band top. (0/−1) lies 2.23 eV above the valence-band top and 4.22 eV below the conduction-band bottom: its hole traps itself on a pair of O that were 2.23 Å apart. That comes from the closed shell's own orbital, counted from the band edge, which avoids the self-interaction that spreads such a carrier. This level moves with that edge, so HSE06's shift is no part of its depth.", "At a charge of +1, its 5 nearest O (at first 1.98 to 2.15 Å away) move by up to 0.3 Å outwards and 0.1 Å inwards, and its nearest H (at first 2.32 Å away) moves about 0.15 Å inwards. At a charge of −1, its 5 nearest O (at first 1.98 to 2.15 Å away) move by 0.1 to 0.3 Å outwards, and its nearest H (at first 2.32 Å away) moves about 0.2 Å inwards. At a charge of 0 the defect has the trapped hole. It is shared by two O, which close from 2.23 to 2.09 Å and hold 66% and 28% of its orbital.", "Formation energy, not settled: 1.05 eV with the Fermi level in mid-gap (0.04 eV at the valence-band top and −2.17 eV at the conduction-band bottom), with a chemical potential, counted from the element at 0 K, of −2.89 eV for Li, in equilibrium with elemental C, solid H₂O from the Materials Project, solid Li₂CO₃ from the Materials Project and solid LiHCO₃ (structure by analogy). By these energies the crystal can't form from H₂ and O₂ at 1000 K and 1 bar (−0.71 eV for H and −1.10 eV for O), so, of the growths that its competing phases allow, the one that needs the least of those gases is taken, whether or not it is the best. Where the energy is below zero, the defect would form until it had moved the Fermi level. These energies put the crystal 91 meV per atom above its competing phases of other formulas, so it is taken as level with them, which narrows the chemical potentials' range or fixes them.", "At a charge of 0 the defect can capture an electron from the conduction-band bottom, which frees 4.22 eV. Its luminescence isn't settled, since its levels aren't, so these numbers are only for information. The atoms then move, by 3.2 amu^½ Å in mass-weighted distance, and give 1.40 eV to phonons, so the emission peaks at 2.82 eV. Of that relaxation, 0.38 eV is the correction for the cell's size, mostly for the ions' polarisation beyond it. The motion and its forces are only those within the cell. By the forces that set off that motion, the phonons' mean energy is 111 meV, and so the Huang–Rhys factor is 13. That makes the band 0.93 eV wide at half its height in the cold, and 0.94 eV at 300 K. The two states' parabolas cross 1.4 eV up, which is the classical barrier to capture without light. Any error in HSE06's gap passes into these energies.", "At a charge of +3 at least one starting structure didn't settle, or rearranged the whole cell, and is left out. It didn't settle on every site, so a lower one may have been missed.", "These further numbers aren't settled. A state at a charge of +2 isn't counted, since this method can't put a further, loosely held hole on the same footing as the trapped first one. If it is counted, then by r²SCAN+rVV10's own states, at +2, +1, 0 and −1, without the trapped one, (+2/+1) lies 0.08 eV above the valence-band top."], "on_the_method": {"known_error": "This sort of defect wasn't checked systematically, but donors' levels deeper than 0.1 eV were 0.4 eV from measured ones on average, and anion vacancies' 0.6 eV; formation energies were 0.5 eV off for Schottky and Frenkel pairs, nearly all in halides, and a like calculation of neutral oxygen vacancies was 0.8 eV off."}}, "run_times": {"this_property": ["Our DFT code, r²SCAN single point, 2 runs (44 atoms): 9 s (36 k-points) and 15 s (120 k-points) on 16 vCPUs (AMD EPYC).", "Our DFT code, r²SCAN single point with band energies, 3 runs (44 atoms, 36 k-points): from 9 s (bands at 15 k-points) to 19 s (bands at 103 k-points) on 16 vCPUs (AMD EPYC), summing to 41 s.", "Our DFT code, HSE06 single point with band energies (44 atoms, 18 k-points, bands at 4 k-points): 2.2 min on 16 vCPUs (Intel Xeon).", "Our DFT code, r²SCAN single point with band energies (44 atoms, 60 k-points, bands at 4 k-points): 13 s on 16 vCPUs (Intel Xeon).", "Our DFT code, r²SCAN DFPT Γ-point phonons, permittivity and Born charges with their ground state (44 atoms, 36 k-points, further k-points of its own for the field's response): 2.7 min on 16 vCPUs (Intel Xeon).", "pydefect, finite-size charge corrections, 33 runs: 2 to 7 s each on 4 vCPUs, summing to 1.9 min.", "Its runs, timed or not, include those on the perfect crystal, and any on an element, but not those behind its hull of competing phases."]}}